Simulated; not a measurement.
{"formula": "KInW2O8", "space_group": "P-3m1", "property": "dielectric response", "method": {"name": "r²SCAN perturbation theory, at 0 K", "program": "dft", "known_error": "In our tests against measurements, in r²SCAN, electronic permittivities under 5, in transition metals' compounds, were typically 10% off (4 crystals), and static ones under 20 were 4% off (85, mostly measured at room temperature)."}, "notes": ["The indices and the reflectance, at normal incidence, hold well below the gap and above the vibrations, and the polarisability is by Clausius and Mossotti's relation. A single permittivity is a mean over directions, and the single index and the reflectance follow from the mean electronic permittivity. The principal indices are listed lowest first, and the birefringence is their spread.", "Tensors have x along a and y in the plane of a and b, and a Born tensor is that of the atom at its site's listed position, with a row for each direction of the field. An element's sites are numbered in the structure's order.", "The listed frequencies are harmonic, at Γ and transverse, with each degenerate set given once. Stability away from Γ wasn't calculated.", "The values leave out spin–orbit coupling.", "The remaining notes are on the crystal's structure and ground state.", "A real form can lie above another if it is made at high pressure or temperature. DFT can also misrank two forms, as r²SCAN puts rutile above anatase, and hcp Co above bcc.", "In a wide-gap oxide of Ti, V, Nb, Ta, Mo or W, the gap in r²SCAN is typically 0 to 15% below the measured edge of absorption, by our tests."], "caution": "The crystal's structure or ground state is in some doubt; see the notes after the results.", "values": {"static_permittivity": 6.17, "electronic_permittivity": 2.82, "ionic_permittivity": 3.35, "refractive_index": 1.68, "principal_refractive_indices": [1.656, 1.691, 1.691], "birefringence": 0.035, "reflectance_below_the_gap": 0.064, "electronic_polarisability_Å3_per_formula_unit": 19.3, "static_permittivity_tensor": [[7.01, 0, 0], [0, 7.01, 0], [0, 0, 4.49]], "electronic_permittivity_tensor": [[2.86, 0, 0], [0, 2.86, 0], [0, 0, 2.74]], "born_charges_e": [{"site": "K", "mean": 1.21, "tensor": [[1.25, 0, 0], [0, 1.25, 0], [0, 0, 1.14]]}, {"site": "In", "mean": 4.33, "tensor": [[4.51, 0, 0], [0, 4.51, 0], [0, 0, 3.98]]}, {"site": "W", "mean": 3.74, "tensor": [[3.89, 0, 0], [0, 3.89, 0], [0, 0, 3.45]]}, {"site": "O1", "mean": -1.23, "tensor": [[-0.67, 0, 0], [0, -0.67, 0], [0, 0, -2.33]]}, {"site": "O2", "mean": -1.76, "tensor": [[-2.65, 1.07, 0.85], [1.07, -1.41, -0.49], [0.77, -0.45, -1.23]]}], "infrared_active_frequencies_cm-1": [51, 132, 153, 194, 216, 296, 333, 340, 855, 902, 1006], "permittivity_that_each_adds": [0.65, 0.5, 0.21, 0.95, 0.02, 0.17, 0.22, 0.01, 0.49, 0.13, 0.0], "other_optical_frequencies_cm-1": [42, 58, 108, 119, 132, 318, 338, 346, 812, 937, 1018], "highest_polar_longitudinal_frequency_cm-1": 1009}, "structure": {"cell": {"a": 5.853, "c": 7.198}, "sites": [["K", "1a", 0, 0, 0], ["In", "1b", 0, 0, 0.5], ["W", "2d", "1/3", "2/3", 0.2409], ["O", "2d", "1/3", "2/3", 0.9996], ["O", "6i", 0.1659, 0.8341, 0.3187]], "relaxed_in": "r²SCAN", "starting_structure": "a measured one from the Crystallography Open Database"}, "ground_state": {"method": "r²SCAN", "program": "dft", "energy_above_hull_meV_per_atom": 34, "magnetic_order": "none"}, "notes_on_the_results": {"notes": ["Of the 3.35 that the ions add to the mean permittivity, 0.95 comes from the vibration at 194 cm⁻¹ (kinetic energy 69% In and 24% O), 0.65 from that at 51 cm⁻¹ (66% K and 28% O) and 0.50 from that at 132 cm⁻¹ (65% O and 28% K). The polar vibrations' mean frequency, weighted by what each adds and taken over inverse squares, is 103 cm⁻¹.", "The lowest optical vibration's kinetic energy is 100% O, and the highest one's 100% O.", "The structure's symmetry forbids piezoelectricity.", "The remaining notes are on the crystal's structure and ground state.", "The crystal's relaxation began in space group P-3c1 with 24 atoms in the primitive cell, and ended within 0.03 Å of the higher symmetry of space group P-3m1.", "The crystal lies 34 meV per atom above another structure of this formula, one built by analogy in space group C2/c."]}, "run_times": {"this_property": ["r²SCAN DFPT Γ-point phonons, permittivity and Born charges with their ground state (12 atoms, 4×4×4 k-mesh, further k-points of its own for the field's response): 23 s on 16 vCPUs (AMD EPYC)."]}}